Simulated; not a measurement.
{"formula": "PrAlO3", "space_group": "R-3c", "property": "quasiparticle band gap", "method": {"name": "G₀W₀ from r²SCAN, without phonons or spin–orbit coupling", "program": "our DFT code", "known_error": "In our tests on five crystals with 4f electrons in the core, to which it gave 4 to 7 eV, G₀W₀ from r²SCAN lay 0.4 to 2.2 eV above the measured gap, mostly an edge of absorption, which real 4f levels can lower."}, "notes": ["The 4f electrons of Pr are held in the core, so this is the gap between the other bands, and any 4f level inside it is missed. There is no harder PAW file with that core, so every run has the usual one for Pr.", "Excitons absorb light below this gap: by some tens of meV in a covalent semiconductor, by up to several tenths of an eV in an oxide, and by 1 to 4 eV where molecular ions or separate groups, such as NO₂⁻ or VO₄³⁻, hold them.", "Our DFT code gives the quasiparticle levels, and our own scripts extrapolate them in plane waves and k-points and interpolate them onto a denser mesh of k-points.", "Coordinates of k are in the reciprocal axes of the conventional cell.", "The remaining notes are on the crystal's structure and ground state.", "Pr is calculated as trivalent, with its 4f electrons held in the core, so their moment and levels are left out. Its PAW file is pslibrary's, regenerated with an added f projector that was set by agreement with VASP.", "Pr's filled 4f level can really lie above the anions' bands, and narrow the gap greatly. Pr₂O₃'s measured optical gap is 3.9 eV (quoted by Boust et al., arXiv:2110.00400), while in our test HSE06 gave 5.3 with Pr's 4f shell frozen."], "structure": {"cell": {"a": 5.353, "c": 12.995}, "sites": [["Pr", "6a", 0, 0, 0.25], ["Al", "6b", 0, 0, 0], ["O", "18e", 0.4585, 0, 0.25]], "relaxed_in": "r²SCAN", "starting_structure": "a calculated one from the Materials Project"}, "values": {"band_gap_eV": 6.34, "gap_type": "indirect", "valence_top_at": "zone-boundary point k = (0, 0.5, 1)", "conduction_bottom_at": "Γ", "least_direct_gap_eV": 6.45, "least_direct_gap_at": "Γ", "numerical_error_eV": 0.07, "quasiparticle_weight_at_valence_top": 0.79, "quasiparticle_weight_at_conduction_bottom": 0.85, "gap_between_the_same_states_in_r²SCAN_eV": 4.49, "gap_between_the_same_states_with_bare_exchange_eV": 14.0}, "ground_state": {"method": "r²SCAN", "program": "our DFT code", "energy_above_hull_meV_per_atom": 0, "band_gap_eV": 4.49, "magnetic_order_without_4f_moments": "none"}, "notes_on_the_results": {"notes": ["On 64 k-points, with the screening and the empty bands cut off at 100 eV, G₀W₀'s gap is an unconverged 5.85 eV. Extrapolating the mesh, from 27 and 64 points, changes that by +0.01 eV. Extrapolating the basis, by runs with harder PAW files and cutoffs of up to 400 eV on a coarser mesh, and by a remainder that is fitted to higher cutoffs in small cells, changes it by +0.48 eV. The numerical error is about ±0.07 eV, mostly from the basis."]}, "run_times": {"this_property": ["Our DFT code, G₀W₀@r²SCAN quasiparticle energies with their ground state, 5 runs (10 atoms): from 9 s (4 k-points, 276 bands, 100 eV screening cutoff) to 51 s (4×4×4 k-mesh, 276 bands, 100 eV screening cutoff) on 4 vCPUs (Intel Xeon), summing to 2.1 min.", "Our DFT code, G₀W₀@r²SCAN quasiparticle energies with their ground state (10 atoms, 4 k-points, 1,993 bands, 400 eV screening cutoff): 27 s on 16 vCPUs (Intel Xeon).", "Our DFT code, r²SCAN single point with band energies (10 atoms, 108 k-points, bands at 5 k-points): 4 s on 4 vCPUs (Intel Xeon).", "Together these used 16 vCPU-minutes."]}}